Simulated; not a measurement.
{"formula": "Fe4O2(O3)(AsO4)3(O2)2", "space_group": "Cmm2", "property": "band gap", "method": {"name": "HSE06, without phonons or spin–orbit coupling", "program": "dft", "known_error": "In our tests on 44 magnetic insulators of 3d metals, HSE06 missed the measured gap, mostly an edge of absorption, by 0.7 eV on average, and was usually too wide."}, "notes": ["Whether the gap is direct is judged in the zone of the magnetic cell, which is twice as large as the crystal's primitive cell and folds its bands.", "Excitations within a partly filled d shell can absorb light far below this gap.", "The remaining notes are on the crystal's structure and ground state.", "r²SCAN+U can choose the wrong magnetic order, or give one to a crystal that really has none."], "caution": "The crystal's structure or ground state is in some doubt; see the notes after the results.", "values": {"band_gap_eV": 2.75, "gap_type": "direct", "least_direct_gap_eV": 2.75, "sizes_of_the_largest_moments_within_atomic_spheres_μB": {"Fe": 3.88, "O": 0.59}}, "structure": {"cell": {"a": 11.324, "b": 11.862, "c": 7.765}, "sites": [["Fe", "4d", 0.1924, 0, 0], ["Fe", "4e", 0, 0.1343, 0.2957], ["As", "2a", 0, 0, 0.6612], ["As", "4c", 0.25, 0.25, 0.1416], ["O", "2b", 0, 0.5, 0.2468], ["O", "4d", 0.092, 0, 0.1906], ["O", "4d", 0.1208, 0, 0.7855], ["O", "4d", 0.405, 0, 0.3306], ["O", "4e", 0, 0.1147, 0.5347], ["O", "4e", 0, 0.2393, 0.8838], ["O", "4e", 0, 0.3219, 0.7937], ["O", "8f", 0.1287, 0.2337, 0.2624], ["O", "8f", 0.2275, 0.3636, 0.0143]], "relaxed_in": "r²SCAN+U (U = 2.5 eV on Fe)", "starting_structure": "a calculated one from the Alexandria database"}, "ground_state": {"method": "r²SCAN+U", "program": "dft", "energy_above_hull_meV_per_atom": 107, "band_gap_eV": 1.18, "magnetic_order": "antiferromagnetic", "kind_of_order_is_decided_in_this_method": false}, "notes_on_the_results": {"notes": ["The remaining notes are on the crystal's structure and ground state.", "The crystal's relaxation moved far from the starting structure.", "The crystal holds O₂ or O₃ units that are hardly reduced. They gain from oxygen's fitted energy without having reacted, so it looks more stable than it is.", "The magnetic order is undecided, since the lowest states are too close to rank with confidence."]}, "run_times": {"this_property": ["HSE06 single point with band energies (56 atoms, 4 k-points, bands at 7 k-points, spin-polarised): 2.5 min on 32 vCPUs (AMD EPYC)."]}}